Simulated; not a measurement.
{"formula": "In6Ge2IrO8", "space_group": "Fm-3m", "property": "a calculation that gave no result", "of": {"calculation": "the spins' linear response", "settings": {"transition": "Curie", "functional": "r2SCAN"}}, "method": {"name": "the spins' linear response, for the crystal as relaxed in r²SCAN", "program": "dft"}, "notes": ["The remaining notes are on the crystal's structure and ground state.", "Without a U, r²SCAN can turn an insulating oxide or halide with moments into a metal.", "r²SCAN can give a metal moments that are too large, or that the real one lacks, and can choose the wrong order."], "caution": "The crystal's structure or ground state is in some doubt; see the notes after the results.", "structure": {"cell": {"a": 10.122}, "sites": [["In", "24e", 0.2512, 0, 0], ["Ge", "8c", 0.25, 0.25, 0.25], ["Ir", "4a", 0, 0, 0], ["O", "32f", 0.3524, 0.3524, 0.3524]], "relaxed_in": "r²SCAN", "starting_structure": "a calculated one from the Alexandria database"}, "ground_state": {"method": "r²SCAN", "program": "dft", "energy_above_hull_meV_per_atom": 86, "magnetic_order": "ferromagnetic", "kind_of_order_is_decided_in_this_method": false}, "notes_on_the_results": {"notes": ["The calculation in r²SCAN gave no ordering temperature. In this calculation the moments die, so there is nothing to couple.", "The remaining notes are on the crystal's structure and ground state.", "The magnetic order is undecided, since no order with opposed spins was tried."]}, "run_times": {"this_calculation": ["r²SCAN single point (17 atoms, 4×4×4 k-mesh, spin-polarised, light settings): 10 s on 4 vCPUs (Intel Xeon)."]}}